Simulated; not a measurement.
{"formula": "RbAgScCl6", "space_group": "C2", "property": "band gap", "method": {"name": "HSE06, without phonons or spin–orbit coupling", "program": "dft", "known_error": "We have no test on such magnets, and in our tests on 44 magnetic insulators of 3d metals HSE06 missed the measured gap by 0.7 eV on average."}, "notes": ["The least direct gap is taken within one spin.", "Coordinates of k are in the reciprocal axes of the conventional cell.", "The remaining notes are on the crystal's structure and ground state.", "r²SCAN+rVV10 can choose the wrong magnetic order, or give one to a crystal that really has none."], "caution": "The crystal's structure or ground state is in some doubt; see the notes after the results.", "values": {"band_gap_eV": 1.48, "gap_type": "between opposite spins", "valence_top_at": "Γ", "conduction_bottom_at": "zone-boundary point k = (0, 1, 0.5)", "least_direct_gap_eV": 1.82, "least_direct_gap_at": "zone-boundary point k = (0, 1, 0.5)", "sizes_of_the_largest_moments_within_atomic_spheres_μB": {"Ag": 0.43, "Cl": 0.14}}, "structure": {"cell": {"a": 6.915, "b": 10.976, "c": 7.073, "beta": 94.21}, "sites": [["Rb", "2a", 0, 0, 0], ["Ag", "2b", 0, 0.3136, 0.5], ["Sc", "2b", 0, 0.6579, 0.5], ["Cl", "4c", 0.1194, 0.4802, 0.7102], ["Cl", "4c", 0.1652, 0.7908, 0.7299], ["Cl", "4c", 0.1967, 0.1575, 0.6803]], "relaxed_in": "r²SCAN+rVV10", "starting_structure": "a calculated one from the Alexandria database"}, "ground_state": {"method": "r²SCAN+rVV10", "program": "dft", "energy_above_hull_meV_per_atom": 62, "band_gap_eV": 0.54, "magnetic_order": "ferromagnetic", "kind_of_order_is_decided_in_this_method": false}, "notes_on_the_results": {"notes": ["The valence top is in the majority spin, and the conduction bottom in the other.", "The remaining notes are on the crystal's structure and ground state.", "The magnetic order is undecided, since the lowest states are too close to rank with confidence.", "The gap depends on the order: in r²SCAN+rVV10 and on the same k-points, another state, with opposed spins and no net moment, has a gap that is 0.05 eV wider."]}, "run_times": {"this_property": ["HSE06 single point with band energies (9 atoms, 30 k-points, bands at 5 k-points, spin-polarised): 18 s on 16 vCPUs (AMD EPYC)."]}}